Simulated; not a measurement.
{"formula": "RbLiNd2Se4", "space_group": "Cmcm", "property": "band gap", "method": {"name": "HSE06, without phonons or spin–orbit coupling", "program": "our DFT code", "known_error": "In our tests on six semiconductors with 4f electrons in the core, HSE06's gap was narrower than the measured one, mostly an edge of absorption, by 0.35 eV on average and by up to 0.6."}, "notes": ["HSE06's band edges were sought on its k-mesh, at points where the ground state's bands lie at or near their edges, and where its own levels pointed to a narrower gap. So a place that symmetry doesn't fix is usually taken from those bands, and is only rough.", "Real 4f levels can lie within the gap, and absorb light below it.", "Coordinates of k are in the reciprocal axes of the conventional cell.", "The remaining notes are on the crystal's structure and ground state.", "Nd is calculated as trivalent, with its 4f electrons held in the core, so their moment and levels are left out. Its PAW file is pslibrary's, regenerated with an added f projector that was set by agreement with VASP."], "values": {"band_gap_eV": 2.17, "gap_type": "indirect", "valence_top_at": "Γ", "conduction_bottom_at": "zone-boundary point k = (0, 1, 0)", "least_direct_gap_eV": 2.28, "least_direct_gap_at": "near k = (0, 1, 0.33)"}, "structure": {"cell": {"a": 4.3, "b": 14.354, "c": 14.831}, "sites": [["Rb", "4c", 0, 0.1079, 0.25], ["Li", "4c", 0, 0.8345, 0.25], ["Nd", "8f", 0, 0.3659, 0.0609], ["Se", "4a", 0, 0, 0], ["Se", "4c", 0, 0.4252, 0.25], ["Se", "8f", 0, 0.2636, 0.6105]], "relaxed_in": "r²SCAN+rVV10", "starting_structure": "a calculated one from the Alexandria database"}, "ground_state": {"method": "r²SCAN+rVV10", "program": "our DFT code", "energy_above_hull_meV_per_atom": 0, "band_gap_eV": 1.73, "magnetic_order_without_4f_moments": "none"}, "run_times": {"this_property": ["Our DFT code, HSE06 single point with band energies (16 atoms, 24 k-points, bands at 4 k-points): 6.6 min on 16 vCPUs (Intel Xeon)."]}}